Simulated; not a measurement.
{"formula": "Hf5Fe4Pt", "space_group": "P4/mmm", "property": "magnetocrystalline anisotropy and orbital moments", "method": {"name": "r²SCAN with spin–orbit coupling, in the projected form, by second variation, summed by tetrahedra", "program": "dft", "known_error": "On 20 ferromagnetic metals in our tests, given their measured structures and orders, it had the measured easy direction for 16 and the anisotropy constant within a factor of two for 10, but another order can reverse its sign. r²SCAN has no unique form for spins that can tilt. On 60 random magnets with small cells, in the DFT code but with smearing, older PAW data and coarser k-meshes, the spin–orbit part in its multicollinear form, which we trust less, differed from the projected form's by a median of 21%, and had the other sign for 6. In the projected form, second variation came within 10% of self-consistent runs for 56 of the 58 of those that had both."}, "notes": ["In the calculated order, spins are parallel out to 3.16 Å, and opposed in half of the Fe1–Fe1 pairs at 3.18 Å and in half of the Fe2–Fe2 pairs at 3.18 Å. An element's sites are numbered as they come in the structure. The real crystal's pattern can be another.", "Spin–orbit coupling is added to the collinear state by second variation. In r²SCAN the spin moments within atomic spheres are Fe1 ±1.27, Fe2 ±1.39, Pt ±0.06 μB.", "With so heavy an element, second variation can be a third off a self-consistent result.", "The anisotropy is for 0 K, and includes the dipolar energy. We haven't tested the orbital moments against measurements.", "The remaining notes are on the crystal's structure and ground state.", "r²SCAN puts the magnetic metals Cr, Fe and Co too low in energy beside many of their compounds, so one that has been made can seem unstable, most of all where that element is among its competing phases.", "r²SCAN can give a metal moments that are too large, or that the real one lacks, and can choose the wrong order."], "caution": "The crystal's structure or ground state is in some doubt; see the notes after the results.", "values": {"anisotropy_constant_MJ_per_m3": 1.72, "anisotropy_energy_meV_per_magnetic_atom": 0.43, "easy_axis": "b", "hard_axis": "c", "direction_is_clear_of_the_k_point_error": true, "orbital_moments_μB": {"spins along b": {"Fe1": 0.016, "Fe2": 0.02, "Pt": 0.025}, "spins along a": {"Fe1": 0.012, "Fe2": 0.014, "Pt": 0.018}}}, "structure": {"cell": {"a": 3.179, "c": 15.963}, "sites": [["Hf", "1a", 0, 0, 0], ["Hf", "2g", 0, 0, 0.1952], ["Hf", "2g", 0, 0, 0.3909], ["Fe", "2h", 0.5, 0.5, 0.0989], ["Fe", "2h", 0.5, 0.5, 0.2985], ["Pt", "1d", 0.5, 0.5, 0.5]], "relaxed_in": "r²SCAN", "starting_structure": "a calculated one from the Alexandria database"}, "ground_state": {"method": "r²SCAN", "program": "dft", "energy_above_hull_meV_per_atom": 87, "magnetic_order": "antiferromagnetic"}, "notes_on_the_results": {"notes": ["The easiest direction is b. Spins along a cost 0.43 meV per magnetic atom more, and along c, the hardest, 0.48. The barrier between the first two is K = 1.72 MJ/m³, to within about 0.09 from the k-points and how they are summed. The order has less symmetry than the crystal, and this is for the domain whose spins are reversed by the shortest step along b and kept by that along a.", "In meV per magnetic atom, the energy along a less that along b is made of +0.42 from spin–orbit coupling in second variation with smearing, +0.02 from removing the smearing and −0.01 from the dipolar fields between the atoms (without a sample's shape). Half the change in each element's spin–orbit energy is Hf +0.23, Fe +0.05, Pt +0.13. That splits what two elements cause together equally between them, and would add up to the first part if second order were exact.", "Orbital moments are means over a site's atoms, projected on orthogonalised (Löwdin) atomic orbitals, in second variation, and positive where parallel to the atom's spin.", "The dipolar part is summed over the spin density of the run without spin–orbit coupling. It leaves out each atom's field on itself, taking an atom to be all the points that lie nearest to it.", "In its projected form, r²SCAN sees the spin density only along the direction that is being tested, so a tilt of the spins away from that direction has no exchange field.", "The finest k-mesh has 960 points. The directions' energies are summed on it by tetrahedra, which have no smearing but converge more slowly with the k-mesh. The density, the spin and orbital moments and the elements' shares have a Gaussian smearing of 0.1 eV. The PAW data and the cutoff, of 627 eV, are the defaults of the DFT code.", "The remaining notes are on the crystal's structure and ground state.", "In its magnetic order, a distortion strains the crystal by up to 0.9%, which is averaged out in the structure that is given."]}, "run_times": {"this_property": ["r²SCAN single point (20 atoms, 120 k-points, spin-polarised): 5.7 min on 8 vCPUs (Intel Xeon).", "NumPy and SciPy, dipolar sum over the spin density: 30 s on 8 vCPUs (Intel Xeon).", "r²SCAN single point with force-theorem magnetic anisotropy, continued from the converged state (20 atoms, 120 k-points, 960-point k-mesh for the non-self-consistent bands, spin-polarised): 36 min on 8 vCPUs (Intel Xeon).", "Together these used 5.6 vCPU-hours."]}}